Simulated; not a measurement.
{"formula": "CsPrZnTe3", "space_group": "Cmcm", "property": "dielectric response", "method": {"name": "r²SCAN perturbation theory for the field, and r²SCAN+rVV10 finite displacements for the vibrations, at 0 K", "program": "our DFT code", "known_error": "In our tests against measurements, in r²SCAN, electronic permittivities of main-group and closed-shell compounds were typically 4% too high (65 crystals), and static ones under 20 were 4% off (85, mostly measured at room temperature), but no tested crystal had 4f in the core without being an oxide."}, "notes": ["The indices and the reflectance, at normal incidence, hold well below the gap and above the vibrations, and the polarisability is by Clausius and Mossotti's relation. A single permittivity is a mean over directions, and the single index and the reflectance follow from the mean electronic permittivity. The principal indices are listed lowest first, and the birefringence is their spread.", "Tensors have x along a and y in the plane of a and b, and a Born tensor is that of the atom at its site's listed position, with a row for each direction of the field. An element's sites are numbered in the structure's order.", "The listed frequencies are harmonic, at Γ and transverse, with each degenerate set given once. Stability away from Γ wasn't calculated.", "The values leave out spin–orbit coupling.", "The remaining notes are on the crystal's structure and ground state.", "Pr is calculated as trivalent, with its 4f electrons held in the core, so their moment and levels are left out. Its PAW file is pslibrary's, regenerated with an added f projector that was set by agreement with VASP.", "The gap in r²SCAN+rVV10 is typically 20 to 30% too narrow, by our tests.", "With spin–orbit coupling a gap in r²SCAN+rVV10 is usually too narrow, so it needn't be nearer the real one than the gap without.", "The ground state's values with spin–orbit coupling are our DFT code's without it, plus the changes that VASP finds in r²SCAN, since our DFT code can't add it with our PAW files that hold 4f electrons in the core."], "caution": "The crystal's structure or ground state is in some doubt; see the notes after the results.", "structure": {"cell": {"a": 4.498, "b": 16.671, "c": 12.006}, "sites": [["Cs", "4c", 0, 0.2576, 0.25], ["Pr", "4a", 0, 0, 0], ["Zn", "4c", 0, 0.5409, 0.25], ["Te", "4c", 0, 0.9417, 0.25], ["Te", "8f", 0, 0.3729, 0.565]], "relaxed_in": "r²SCAN+rVV10", "starting_structure": "a measured one from the Crystallography Open Database"}, "values": {"static_permittivity": 12.2, "electronic_permittivity": 6.14, "ionic_permittivity": 6.09, "refractive_index": 2.48, "principal_refractive_indices": [2.187, 2.606, 2.619], "birefringence": 0.432, "reflectance_below_the_gap": 0.181, "electronic_polarisability_Å3_per_formula_unit": 33.9, "static_permittivity_tensor": [[14.7, 0, 0], [0, 7.06, 0], [0, 0, 14.9]], "electronic_permittivity_tensor": [[6.79, 0, 0], [0, 4.78, 0], [0, 0, 6.86]], "born_charges_e": [{"site": "Cs", "mean": 1.42, "tensor": [[1.11, 0, 0], [0, 1.89, 0], [0, 0, 1.26]]}, {"site": "Pr", "mean": 3.82, "tensor": [[4.73, 0, 0], [0, 1.7, 0.53], [0, 0.67, 5.03]]}, {"site": "Zn", "mean": 1.57, "tensor": [[2.05, 0, 0], [0, 0.76, 0], [0, 0, 1.89]]}, {"site": "Te1", "mean": -2.36, "tensor": [[-2.39, 0, 0], [0, -1.15, 0], [0, 0, -3.53]]}, {"site": "Te2", "mean": -2.22, "tensor": [[-2.75, 0, 0], [0, -1.6, 0.09], [0, 0.19, -2.33]]}], "infrared_active_frequencies_cm-1": [22, 56, 58, 59, 60, 64, 70, 98, 105, 106, 119, 127, 143, 149, 178, 184], "permittivity_that_each_adds": [0.14, 0.02, 0.34, 0.05, 0.05, 0.76, 0.5, 0.0, 0.27, 2.3, 0.02, 0.84, 0.54, 0.09, 0.09, 0.08], "other_optical_frequencies_cm-1": [39, 42, 43, 43, 59, 61, 66, 93, 97, 104, 105, 108, 113, 118, 138, 156, 183], "highest_polar_longitudinal_frequency_cm-1": 192}, "ground_state": {"method": "r²SCAN+rVV10", "program": "our DFT code", "energy_above_hull_meV_per_atom": 0, "magnetic_order_without_4f_moments": "none"}, "notes_on_the_results": {"notes": ["Of the 6.09 that the ions add to the mean permittivity, 2.30 comes from the vibration at 106 cm⁻¹ (kinetic energy 39% Zn, 39% Te and 21% Pr), 0.84 from that at 127 cm⁻¹ (50% Pr, 36% Te and 14% Zn) and 0.76 from that at 64 cm⁻¹ (53% Te and 37% Pr). The lowest vibration that adds 0.1 or more is at 22 cm⁻¹ (42% Te, 29% Pr and 29% Cs), and adds 0.14. The polar vibrations' mean frequency, weighted by what each adds and taken over inverse squares, is 77 cm⁻¹.", "The lowest optical vibration's kinetic energy is 42% Te, 29% Pr and 29% Cs, and the highest one's 63% Zn, 26% Te and 11% Pr.", "The structure's symmetry forbids piezoelectricity.", "The remaining notes are on the crystal's structure and ground state.", "The ground state's band edges weren't searched for again with spin–orbit coupling, so its gap with that may be too wide."]}, "run_times": {"this_property": ["Our DFT code, r²SCAN+rVV10 finite-difference Γ-point phonons with their ground state (12 atoms, 48 k-points): 8.2 min on 16 vCPUs (AMD EPYC).", "Our DFT code, r²SCAN DFPT permittivity and Born charges with their ground state (12 atoms, 48 k-points, 256-point k-mesh for the field's response in a reduced basis): 5.6 min on 16 vCPUs (AMD EPYC).", "Together these used 3.7 vCPU-hours."]}}